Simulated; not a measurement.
{"material": "amorphous Ge₃₆As₂₆Te₃₈", "family": "selector and phase-change alloys", "design": {"base": "As", "second": "Ge", "second_percent": 36, "third": "Te", "third_percent": 38, "fourth": null, "fourth_percent": 0}, "nominal_atomic_percent": {"As": 26.0, "Ge": 36.0, "Te": 38.0}, "method": "One cell of this glass, which learned potentials quenched from the melt and DFT then relaxed. One cell's values scatter about the glass's. The melts were cooled under a load, which was chosen to bring six trial glasses near their measured densities. So fast a quench leaves more disorder than a real glass has, and the composition may really crystallise or unmix. The cells were relaxed in r²SCAN+rVV10 at one k-point, without spin, first by VASP and then more tightly by our DFT code, which moved this cell's atoms by up to 0.18 Å. The density, the neighbours, the spectrum and HSE06's levels are our DFT code's, of the cells as it left them. The moduli, the formation energy and any dielectric constant are VASP's, of the cells as VASP had left them. A cell counts as relaxed if no force is over 0.15 eV/Å. A learned potential proposes how the ions follow a strain or a field, and directions in which it slides are pinned. That can leave one cell's modulus a fifth too high. The moduli are Voigt's averages, an upper bound. Neighbours are counted within 0.4 Å of the sum of their covalent radii but not across four-membered rings, and their means are over the atoms. The mean bond length averages each kind of bond's median. The formation energy is from the elements' crystals and molecules, whose runs had their own cutoff and k-meshes, with no correction. The electrons' responses are plain r²SCAN's. The spectrum is our DFT code's, of independent electrons on a 2×2×2 mesh, with the empty bands raised by HSE06's shift. Tauc's line is fitted where α is 100,000 to 400,000 per cm. The index is at 1550 nm, from that spectrum alone. The index leaves out the defects' absorption, below the Tauc gap or under 0.25 eV in r²SCAN. A nearly gapless cell's index can be a fifth from the others'. In plain r²SCAN this cell's gap is 0.49 eV at Γ, but 0.29 eV on the spectrum's mesh, so a gap at Γ overstates its band gap.", "check_against_measurements": {"summary": "Against measurements on chalcogenide films and glasses, this method's mean error, and its root-mean-square error in a change, were: density 3% low and 4% (32 cases, and 1 with no value); Young's modulus 14% low and 20% (32 cases); index 7% high and 11% (18 cases); dielectric constant κ 4% high and 24% (8 cases, and 2 with no value); Tauc gap 22% low and 29% (27 cases). Over amorphous materials of all sorts, they were 1% high and 2% for 50 bond lengths, and 1% high and 13% for 53 coordination numbers. Between like materials the Tauc gap did no better than predicting no change. There were too few cases to judge dielectric constant κ. No formation energy or thermal conductivity was compared. The check didn't have our DFT code's relaxation, spectra and levels, so the errors with those are untested.", "properties": {"density": {"bar": "met", "least_change_taken_as_resolved": "10%"}, "Young's modulus": {"bar": "missed, with an error in a change of 20%, against a bar of 13% and 44% for predicting no change", "least_change_taken_as_resolved": "22%"}, "refractive index": {"bar": "missed, with an error in a change of 11%, against a bar of 3.5% and 22% for predicting no change", "least_change_taken_as_resolved": "13%"}, "mean bond length": {"bar": "missed, with an error in a change of 2.7% among films, against a bar of 2% and 22% for predicting no change", "least_change_taken_as_resolved": "4%"}, "mean coordination number": {"bar": "missed, with an error in a change of 13% (15% among films), against a bar of 10% and 69% for predicting no change", "least_change_taken_as_resolved": "17%"}}, "failed": {"Tauc gap, between like materials": "an error in a change of 29%, against a bar of 9% and 24% for predicting no change"}}, "atoms_in_the_cell": {"As": 26, "Ge": 36, "Te": 38}, "density_g_per_cm3": 5.432, "youngs_modulus_gpa": null, "mean_coordination": 3.02, "mean_bond_length_angstrom": 2.591, "formation_energy_ev_per_atom": 0.084, "static_dielectric_constant": null, "refractive_index": 4.711, "tauc_gap_ev": 0.565, "bulk_modulus_gpa": null, "shear_modulus_gpa": null, "electronic_dielectric_constant": null, "hse06_gap_between_levels_at_gamma_ev": 0.722, "failures": [], "structure_from_the_learned_potential": {"cubic_cell_side_angstrom": 14.305, "positions_angstrom": {"As": [[2.36, 11.911, 5.092], [1.688, 12.738, 7.343], [0.308, 1.851, 9.207], [5.31, 12.544, 0.9], [5.558, 10.182, 0.274], [5.26, 7.165, 2.526], [8.645, 10.256, 5.537], [10.967, 7.253, 1.686], [3.721, 1.048, 0.417], [11.028, 6.235, 11.71], [8.321, 3.074, 11.735], [6.938, 6.997, 0.712], [13.804, 13.68, 6.746], [7.525, 8.381, 4.353], [9.407, 6.838, 8.123], [5.238, 3.483, 2.012], [10.737, 3.754, 11.827], [10.952, 3.318, 8.998], [4.285, 8.023, 10.909], [0.371, 1.761, 6.725], [3.648, 5.364, 1.847], [13.38, 3.918, 9.373], [4.154, 9.332, 2.133], [9.93, 6.251, 13.919], [10.831, 3.984, 0.023], [7.693, 5.297, 7.217]], "Ge": [[10.985, 11.077, 2.367], [11.649, 13.508, 2.533], [10.894, 0.811, 9.143], [0.279, 7.248, 10.127], [1.636, 2.353, 0.785], [2.616, 9.092, 7.327], [12.761, 4.06, 2.51], [2.361, 5.054, 4.058], [8.648, 8.249, 2.077], [8.818, 1.928, 3.487], [6.942, 1.728, 5.164], [11.41, 11.757, 11.866], [8.457, 9.126, 7.737], [6.193, 4.645, 9.018], [8.172, 2.266, 7.313], [2.046, 4.623, 0.003], [13.96, 5.188, 11.496], [5.648, 13.902, 4.875], [13.812, 5.03, 6.95], [4.376, 10.572, 6.192], [7.722, 13.2, 9.675], [2.639, 7.398, 9.181], [2.345, 14.262, 12.999], [7.333, 4.695, 1.515], [14.269, 11.154, 4.314], [5.656, 6.559, 6.151], [8.498, 3.258, 14.198], [8.819, 10.797, 9.516], [3.613, 10.486, 13.101], [2.971, 2.12, 9.576], [0.627, 6.696, 3.017], [8.974, 7.032, 10.553], [13.151, 14.139, 9.1], [12.318, 9.334, 1.129], [5.657, 10.031, 3.994], [0.603, 9.498, 11.351]], "Te": [[0.849, 2.766, 3.238], [4.206, 10.65, 10.566], [3.776, 5.305, 8.034], [9.12, 4.56, 3.411], [12.965, 7.343, 8.089], [11.291, 0.43, 0.265], [6.972, 5.49, 11.464], [11.413, 3.796, 6.446], [14.012, 5.771, 0.587], [9.66, 0.106, 11.304], [6.988, 12.311, 3.204], [8.876, 10.597, 0.916], [11.401, 10.887, 9.332], [6.647, 13.112, 13.127], [5.584, 12.724, 7.209], [8.45, 0.824, 1.017], [3.145, 13.918, 10.578], [0.009, 1.197, 13.348], [2.477, 8.102, 12.947], [2.296, 4.547, 11.738], [13.818, 12.818, 11.207], [5.908, 8.706, 7.93], [14.215, 13.261, 2.612], [12.553, 9.256, 12.782], [11.108, 0.985, 4.408], [11.147, 10.016, 4.777], [12.792, 6.158, 4.361], [9.216, 13.932, 7.488], [0.468, 9.276, 2.19], [5.026, 2.864, 13.407], [1.76, 11.966, 14.126], [6.094, 2.04, 9.082], [2.75, 7.967, 5.015], [0.398, 10.367, 7.683], [3.242, 13.993, 3.795], [5.251, 3.678, 4.794], [2.942, 1.318, 6.988], [8.217, 9.287, 11.589]]}}, "structure_relaxed_by_dft": {"cubic_cell_side_angstrom": 14.223, "positions_angstrom": {"As": [[2.383, 11.78, 5.041], [1.625, 12.505, 7.293], [14.138, 1.672, 8.969], [5.197, 12.453, 0.97], [5.549, 10.106, 0.351], [5.266, 7.066, 2.632], [8.64, 10.356, 5.52], [10.94, 7.133, 1.633], [3.71, 1.168, 0.604], [11.027, 6.105, 11.596], [8.258, 3.003, 11.6], [6.854, 6.961, 0.74], [13.7, 13.444, 6.594], [7.596, 8.402, 4.395], [9.39, 6.85, 7.974], [5.241, 3.463, 2.163], [10.707, 3.632, 11.708], [10.882, 3.326, 8.848], [4.246, 7.874, 10.98], [0.289, 1.605, 6.526], [3.655, 5.329, 1.97], [13.287, 3.921, 9.131], [4.16, 9.229, 2.214], [9.853, 6.219, 13.77], [10.793, 3.95, 0.001], [7.705, 5.311, 7.052]], "Ge": [[11.026, 11.008, 2.364], [11.646, 13.42, 2.452], [10.721, 0.763, 9.029], [0.31, 7.077, 10.174], [1.685, 2.681, 0.711], [2.577, 9.043, 7.378], [12.643, 4.184, 2.549], [2.368, 5.042, 4.173], [8.624, 8.214, 2.065], [8.8, 1.896, 3.468], [6.932, 1.674, 5.127], [11.404, 11.789, 11.972], [8.475, 9.168, 7.689], [6.121, 4.641, 8.794], [8.164, 2.218, 7.247], [2.645, 4.729, 13.849], [14.024, 4.846, 11.352], [5.552, 13.829, 4.932], [13.747, 5.059, 6.686], [4.479, 10.441, 6.36], [7.574, 13.044, 9.735], [2.634, 7.314, 9.188], [2.368, 0.055, 13.099], [7.305, 4.654, 1.511], [0.029, 11.044, 4.17], [5.701, 6.644, 6.017], [8.468, 3.242, 14.08], [8.745, 10.763, 9.559], [3.589, 10.424, 13.107], [2.27, 1.883, 9.546], [0.663, 6.636, 2.923], [9.003, 6.92, 10.424], [12.816, 13.692, 8.963], [12.312, 9.219, 1.131], [5.652, 9.948, 4.074], [0.579, 9.437, 11.266]], "Te": [[0.839, 2.871, 3.203], [4.139, 10.505, 10.56], [3.75, 5.37, 7.766], [9.062, 4.518, 3.442], [12.909, 7.214, 8.134], [11.31, 0.476, 0.202], [6.945, 5.403, 11.28], [11.264, 3.828, 6.277], [13.952, 5.679, 0.617], [9.567, 0.096, 11.275], [6.881, 12.238, 3.283], [8.864, 10.613, 0.97], [11.331, 10.948, 9.394], [6.395, 13.191, 13.071], [5.505, 12.73, 7.317], [8.471, 0.804, 1.024], [3.317, 14.018, 10.695], [0.047, 1.348, 13.23], [2.368, 8.074, 12.944], [2.409, 4.077, 11.012], [13.791, 12.858, 11.21], [5.946, 8.612, 7.956], [14.197, 13.303, 2.668], [12.426, 9.171, 12.716], [11.015, 0.841, 4.402], [11.208, 10.253, 4.877], [12.694, 6.399, 4.312], [8.978, 13.738, 7.457], [0.584, 9.233, 2.053], [4.882, 2.97, 13.352], [1.752, 11.948, 14.129], [5.938, 2.048, 8.788], [2.683, 7.945, 5.065], [0.293, 10.234, 7.612], [3.094, 14.103, 4.002], [5.24, 3.63, 4.847], [2.893, 1.528, 7.026], [8.264, 9.145, 11.568]]}}, "structure_as_vasp_had_left_it": {"cubic_cell_side_angstrom": 14.235, "positions_angstrom": {"As": [[2.4, 11.79, 5.03], [1.654, 12.538, 7.283], [14.191, 1.707, 8.986], [5.213, 12.465, 0.959], [5.569, 10.11, 0.363], [5.271, 7.079, 2.638], [8.652, 10.355, 5.525], [10.933, 7.142, 1.637], [3.723, 1.164, 0.561], [11.043, 6.099, 11.611], [8.271, 2.992, 11.608], [6.854, 6.969, 0.733], [13.725, 13.47, 6.599], [7.606, 8.399, 4.397], [9.395, 6.823, 7.977], [5.228, 3.469, 2.126], [10.724, 3.622, 11.728], [10.883, 3.328, 8.865], [4.255, 7.862, 10.976], [0.291, 1.628, 6.53], [3.644, 5.346, 1.99], [13.289, 3.938, 9.143], [4.164, 9.246, 2.222], [9.856, 6.217, 13.783], [10.796, 3.944, 0.011], [7.696, 5.288, 7.059]], "Ge": [[11.04, 11.022, 2.364], [11.661, 13.438, 2.448], [10.739, 0.765, 9.034], [0.294, 7.117, 10.168], [1.672, 2.622, 0.744], [2.583, 9.057, 7.377], [12.658, 4.159, 2.551], [2.372, 5.043, 4.209], [8.624, 8.226, 2.062], [8.806, 1.899, 3.471], [6.943, 1.69, 5.144], [11.364, 11.81, 11.976], [8.491, 9.15, 7.692], [6.11, 4.627, 8.811], [8.172, 2.232, 7.272], [2.486, 4.75, 13.946], [14.012, 4.903, 11.358], [5.574, 13.844, 4.944], [13.747, 5.084, 6.698], [4.498, 10.446, 6.371], [7.58, 13.035, 9.721], [2.628, 7.325, 9.188], [2.369, 0.056, 13.063], [7.303, 4.657, 1.502], [0.033, 11.053, 4.18], [5.694, 6.618, 6.013], [8.467, 3.23, 14.091], [8.761, 10.751, 9.561], [3.622, 10.424, 13.112], [2.331, 1.963, 9.533], [0.672, 6.653, 2.947], [9.015, 6.909, 10.433], [12.864, 13.75, 8.975], [12.317, 9.226, 1.126], [5.666, 9.958, 4.08], [0.582, 9.472, 11.283]], "Te": [[0.836, 2.854, 3.236], [4.24, 10.496, 10.579], [3.729, 5.355, 7.785], [9.064, 4.525, 3.439], [12.9, 7.254, 8.126], [11.329, 0.465, 0.182], [6.954, 5.394, 11.298], [11.268, 3.824, 6.287], [13.995, 5.675, 0.618], [9.575, 0.088, 11.278], [6.9, 12.251, 3.291], [8.87, 10.629, 0.973], [11.345, 10.974, 9.391], [6.418, 13.184, 13.067], [5.514, 12.742, 7.334], [8.456, 0.798, 1.034], [3.214, 13.994, 10.627], [0.017, 1.316, 13.253], [2.383, 8.077, 12.944], [2.397, 4.102, 11.131], [13.766, 12.875, 11.243], [5.954, 8.598, 7.958], [14.215, 13.31, 2.669], [12.432, 9.175, 12.722], [11.042, 0.865, 4.397], [11.224, 10.253, 4.878], [12.691, 6.389, 4.304], [9.002, 13.746, 7.453], [0.582, 9.244, 2.047], [4.887, 3.009, 13.372], [1.787, 11.962, 14.129], [5.933, 2.03, 8.813], [2.684, 7.954, 5.059], [0.31, 10.272, 7.625], [3.115, 14.122, 4.001], [5.235, 3.635, 4.839], [2.9, 1.515, 6.994], [8.284, 9.138, 11.58]]}}, "notes_on_the_results": {"why_null": "Values of youngs_modulus_gpa, bulk_modulus_gpa, shear_modulus_gpa, static_dielectric_constant and electronic_dielectric_constant that aren't known to be sound are left out."}, "run_times": ["melt and quench on a learned NEP in LAMMPS, and an anneal on PET-MAD-S 1.6, 6 runs (100 atoms): 849 to 1,056 s each on 4 vCPUs (AMD EPYC).", "r²SCAN+rVV10 relaxation in our DFT code, 6 runs (100 atoms): 82 to 216 s each on 8 vCPUs (AMD EPYC, Intel Xeon).", "r²SCAN optical spectrum and HSE06 levels in our DFT code, 6 runs (100 atoms): 108 to 357 s each on 16 vCPUs (AMD EPYC, Intel Xeon)."]}